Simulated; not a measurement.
{"formula": "Ba2LaNbO6", "space_group": "Pn-3", "property": "refractive index and optical absorption", "method": {"name": "r²SCAN by independent particles, moved to HSE06's gap, without excitons, local fields, phonons or spin–orbit coupling", "program": "dft", "known_error": "In our tests on 54 crystals with direct gaps over 1.2 eV, it missed the refractive index measured below the gap by 3% on average, while Abbe numbers were about a quarter too high, and absorption near the edge was often only half the measured."}, "notes": ["r²SCAN misplaces the f levels of La, so the transitions from or to them are unreliable.", "The onsets share the error of HSE06's gap. In our tests on 35 oxides of early transition metals to which it gave over 4 eV, HSE06's gap was always wider than the measured one, mostly an edge of absorption, by 1.0 eV on average.", "The remaining notes are on the crystal's structure and ground state.", "In a wide-gap oxide of Ti, V, Nb, Ta, Mo or W, the gap in r²SCAN is typically 0 to 15% below the measured edge of absorption, by our tests."], "caution": "The crystal's structure or ground state is in some doubt; see the notes after the results.", "values": {"refractive_index_at_long_wavelengths": 2.05, "electronic_permittivity": 4.22, "refractive_index_at_589_nm": 2.1, "abbe_number": 30, "onset_of_direct_absorption_at_1_per_μm_eV": 4.78, "onset_above_band_gap_eV": 0.22, "onset_of_direct_absorption_at_10_per_μm_eV": 5.42, "direct_absorption_at_589_nm_per_μm": 0, "efficiency_of_an_ideal_solar_cell_0.5_μm_thick_by_direct_absorption_percent": 0.0}, "structure": {"origin_choice": 2, "cell": {"a": 8.67}, "sites": [["Ba", "2a", 0.25, 0.25, 0.25], ["Ba", "6d", 0.25, 0.75, 0.75], ["La", "4b", 0, 0, 0], ["Nb", "4c", 0.5, 0.5, 0.5], ["O", "24h", 0.0238, 0.527, 0.772]], "relaxed_in": "r²SCAN", "starting_structure": "a calculated one from the Materials Project"}, "ground_state": {"method": "r²SCAN", "program": "dft", "energy_above_hull_meV_per_atom": 12, "magnetic_order": "none"}, "notes_on_the_results": {"notes": ["Every transition is moved up by 0.96 eV, which makes the least direct gap 4.57 eV, as in HSE06. That is also its band gap.", "The transition across r²SCAN's least direct gap, at Γ, is forbidden or nearly so: its Kane energy 2|p|²/m is under 0.01 eV. The first transition at that point whose mean Kane energy is 1 eV or more lies 0.90 eV higher.", "Up to 12 eV, the mean ε₂, smoothed by 0.1 eV, has peaks of 7.4 at 6.1 eV, 5.4 at 8.4 eV and 5.0 at 10.4 eV.", "The remaining notes are on the crystal's structure and ground state.", "The crystal lies 12 meV per atom above another structure of this formula, a measured one (COD 1528503) in space group C2/m."]}, "run_times": {"this_property": ["HSE06 single point with band energies (40 atoms, 3×3×3 k-mesh, bands at 3 k-points): 50 s on 32 vCPUs (Intel Xeon).", "r²SCAN single point with independent-particle optics (40 atoms, 32 k-points, 401 bands, k·p interpolation between the k-points): 2.6 min on 4 vCPUs (Intel Xeon).", "r²SCAN single point with independent-particle optics (40 atoms, 32 k-points, 1 k-point for the optics, 181 empty bands): 57 s on 4 vCPUs (Intel Xeon).", "Together these used 41 vCPU-minutes."]}}